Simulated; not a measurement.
{"formula": "Ba2Sc2Bi2S", "space_group": "I4/mmm", "property": "orbital make-up of the electronic states", "method": {"name": "r²SCAN+rVV10, with Löwdin's projections of the states", "program": "our DFT code", "known_error": "In our tests on 61 crystals, our DFT code and VASP agreed within 0.05 eV on a centre and 1 point on a share nine times in ten, but another choice of orbitals often changes a share by 10 to 60% of itself, and typically moves a centre by 0.1 eV, or by 0.3 for an early metal's d and 0.7 for a metal's p."}, "notes": ["Our DFT code projects the states on free atoms' orbitals, made orthogonal by Löwdin's method, and our own script averages over energy, so counts and shares are approximate.", "A shell's centre is the mean energy of the middle 80% of its filled states, over all its element's atoms, and its marks are the means around their 10% and 90% points. Its count includes its share of the bonds, so a formally empty shell has one too.", "Energies are from the Fermi level, and states are counted down to −17 eV. A shell may have gaps between its marks, so its centre is a mean and needn't be a level. Weight in a distant band can pull a mark far out, and the centre too.", "Densities of states are of both spins, and are converged to about 5%, except beside narrow peaks and in dips. Those at the Fermi level are averaged over about 0.1 eV, so beside a steep edge they take in its tail.", "The rest of the states lies in shells that aren't named, such as most elements' outer s, or in no orbital, as between the atoms. Most metals' empty p shells aren't projected on, so their neighbours' counts and shares take in part of that weight.", "The empty d shell of Ba is projected on for the shares, and not for the counts.", "The d shells of Ba and Sc are wide enough to take in part of the neighbours' states, so their weight in the filled states and at the Fermi level can be too high.", "These states are calculated without spin–orbit coupling, which would split Ba 5p and Bi 6p."], "caution": "The crystal's structure or ground state is in some doubt; see the notes after the results.", "structure": {"cell": {"a": 4.948, "c": 17.868}, "sites": [["Ba", "4e", 0, 0, 0.1732], ["Sc", "4c", 0, 0.5, 0], ["Bi", "4e", 0, 0, 0.383], ["S", "2a", 0, 0, 0]], "relaxed_in": "r²SCAN+rVV10", "starting_structure": "a calculated one from the Alexandria database"}, "values": {"filled_shells": {"Ba 5p": {"electrons_per_atom": 6.0, "centre_eV": -14.59, "lower_mark_eV": -14.9, "upper_mark_eV": -14.0}, "Sc 3d": {"electrons_per_atom": 1.9, "centre_eV": -2.59, "lower_mark_eV": null, "upper_mark_eV": -0.1}, "Bi 6s": {"electrons_per_atom": 1.8, "centre_eV": -11.12, "lower_mark_eV": -11.4, "upper_mark_eV": -10.6}, "Bi 6p": {"electrons_per_atom": 4.5, "centre_eV": -2.64, "lower_mark_eV": -3.8, "upper_mark_eV": -1.8}, "S 3p": {"electrons_per_atom": 4.9, "centre_eV": -5.5, "lower_mark_eV": -6.4, "upper_mark_eV": -4.3}}, "states_at_the_fermi_level_per_eV_per_atom": 0.92, "mean_states_per_eV_per_atom_in_ranges_from_the_fermi_level": {"−1.5 to 0 eV": 0.22, "−0.3 to 0 eV": 0.7, "0 to 0.3 eV": 1.14, "0 to 1.5 eV": 1.02}, "shares_at_the_fermi_level_percent": {"Sc 3d": 46, "Ba 5d": 40, "Bi 6p": 4, "S 3p": 1, "the rest": 9}, "states_at_the_fermi_level_per_eV_per_atom_of_its_element": {"Ba 5d": 1.3, "Sc 3d": 1.48, "Bi 6s": 0.011, "Bi 6p": 0.11, "S 3p": 0.058}}, "ground_state": {"method": "r²SCAN+rVV10", "program": "our DFT code", "energy_above_hull_meV_per_atom": 21, "magnetic_order": "ferromagnetic", "kind_of_order_is_decided_in_this_method": false}, "notes_on_the_results": {"notes": ["Part of Sc 3d lies far down, among the s bands, which pull its lower mark down to −8.2 eV, so that isn't given as a value.", "Within 1.5 eV of the Fermi level the density of states, per eV and atom and averaged over about 0.1 eV, is highest (1.29) at the upper end of that range. Within 1.5 eV of the Fermi level it is lowest (0.010) at −1.10 eV.", "The remaining notes are on the crystal's structure and ground state.", "The magnetic order is undecided, since the lowest states are too close to rank with confidence. DFT often gives a metal weak moments that the real one lacks, so this one's may not be real."]}, "run_times": {"this_property": ["Our DFT code, r²SCAN+rVV10 single point with density of states, 2 runs (7 atoms, 8×8×8 k-mesh, 14×14×14 k-mesh for the density of states, spin-polarised): 63 to 70 s each on 16 vCPUs (AMD EPYC).", "Of these, the runs added for the analysis of the shells (methods run: r²SCAN+rVV10) used 17 vCPU-minutes.", "Of these, the runs added for the analysis of the Fermi level (methods run: r²SCAN+rVV10) used 19 vCPU-minutes.", "A calculation may also rest on runs that weren't added for it."]}}